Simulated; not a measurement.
{"formula": "Fe2(OH)3Cl", "space_group": "C2/m", "property": "infrared spectrum", "method": {"name": "r²SCAN+U (U = 2.5 eV on Fe), from the harmonic vibrations at Γ and the Born charges, with those charges from Berry phases, and with the electronic permittivity in HSE06", "program": "dft", "known_error": "In our tests of r²SCAN on 200 measured infrared and Raman lines of 41 crystals, half of the frequencies were within 1.6% and nine in ten within 7%, soft ones worst, but no intensity was compared with a measurement; none of those tests was on a magnet."}, "notes": ["In our tests HSE06's electronic permittivity was 5% below the measured one in MnO, and 7 to 25% below PBEsol+U's in four oxides.", "By symmetry, the optical modes are 12Ag + 9Bg, seen in Raman spectra alone; and 13Au + 17Bu, seen in infrared spectra alone.", "Only a few kinds of bond are examined in naming a mode's motion, so it may also stretch others.", "The lines are at their harmonic, transverse frequencies, and a negative one is imaginary. Stability away from Γ wasn't calculated. Intensities are areas, averaged over directions and for a mole of the formula as it's written. A relative one has the largest as 100, and is null where symmetry forbids the line. Brackets give the direction of the field that is absorbed. Only the main shares of the kinetic energy are given.", "Harmonic stretches of bonds to H lie several per cent above the real ones.", "The remaining notes are on the crystal's structure and ground state.", "In our tests on oxides, the gap in r²SCAN with a U missed measured ones by 0.5 eV on average, and was about as often too wide as too narrow.", "r²SCAN+U can choose the wrong magnetic order, or give one to a crystal that really has none.", "With a U, an order of the d orbitals can distort a crystal far more than it really does."], "caution": "Some of these results are doubtful; see the notes after them.", "structure": {"cell": {"a": 10.452, "b": 7.084, "c": 6.349, "beta": 119.04}, "sites": [["Fe", "2a", 0, 0, 0], ["Fe", "2c", 0, 0, 0.5], ["Fe", "4e", 0.25, 0.25, 0], ["O", "4i", 0.2275, 0, 0.1694], ["O", "8j", 0.0328, 0.1988, 0.7652], ["H", "4i", 0.2683, 0, 0.3423], ["H", "8j", 0.0342, 0.3035, 0.2747], ["Cl", "4i", 0.2888, 0, 0.7265]], "relaxed_in": "r²SCAN+U (U = 2.5 eV on Fe)", "starting_structure": "a calculated one from the Materials Cloud three-dimensional crystals database, as copied in the data set Massive Atomic Diversity"}, "values": {"infrared_active_lines": 30, "strongest_line_cm-1": null, "as_calculated_for_the_unstable_structure": {"strongest_line_cm-1": 3725, "its_intensity_km_per_mol": 738, "total_intensity_km_per_mol": 4020, "highest_polar_longitudinal_frequency_cm-1": 3741, "lines": [{"frequency_cm-1": -85, "symmetry": "Bg", "relative_intensity": null, "raman_active": true, "kinetic_energy": "O 91%", "motion": "shifts OH groups"}, {"frequency_cm-1": 87, "symmetry": "Bu (⊥ b)", "relative_intensity": 0, "raman_active": false, "kinetic_energy": "Fe 77%"}, {"frequency_cm-1": 89, "symmetry": "Au (∥ b)", "relative_intensity": 0, "raman_active": false, "kinetic_energy": "Fe 78%"}, {"frequency_cm-1": 100, "symmetry": "Au (∥ b)", "relative_intensity": 0, "raman_active": false, "kinetic_energy": "Fe 78%, O 15%"}, {"frequency_cm-1": 126, "symmetry": "Ag", "relative_intensity": null, "raman_active": true, "kinetic_energy": "Cl 94%"}, {"frequency_cm-1": 130, "symmetry": "Bg", "relative_intensity": null, "raman_active": true, "kinetic_energy": "Cl 93%"}, {"frequency_cm-1": 133, "symmetry": "Au (∥ b)", "relative_intensity": 5, "raman_active": false, "kinetic_energy": "Fe 61%, Cl 31%"}, {"frequency_cm-1": 133, "symmetry": "Bu (⊥ b)", "relative_intensity": 4, "raman_active": false, "kinetic_energy": "Fe 67%, Cl 28%"}, {"frequency_cm-1": 156, "symmetry": "Bu (⊥ b)", "relative_intensity": 2, "raman_active": false, "kinetic_energy": "Fe 52%, Cl 37%"}, {"frequency_cm-1": 159, "symmetry": "Ag", "relative_intensity": null, "raman_active": true, "kinetic_energy": "Cl 93%"}, {"frequency_cm-1": 160, "symmetry": "Bu (⊥ b)", "relative_intensity": 2, "raman_active": false, "kinetic_energy": "Fe 65%, Cl 25%"}, {"frequency_cm-1": 169, "symmetry": "Au (∥ b)", "relative_intensity": 2, "raman_active": false, "kinetic_energy": "Fe 64%, Cl 31%"}, {"frequency_cm-1": 177, "symmetry": "Bu (⊥ b)", "relative_intensity": 0, "raman_active": false, "kinetic_energy": "Fe 75%, O 22%"}, {"frequency_cm-1": 185, "symmetry": "Au (∥ b)", "relative_intensity": 0, "raman_active": false, "kinetic_energy": "Fe 70%, O 21%"}, {"frequency_cm-1": 189, "symmetry": "Bu (⊥ b)", "relative_intensity": 21, "raman_active": false, "kinetic_energy": "Cl 55%, Fe 44%"}, {"frequency_cm-1": 237, "symmetry": "Ag", "relative_intensity": null, "raman_active": true, "kinetic_energy": "O 92%", "motion": "shifts OH groups"}, {"frequency_cm-1": 247, "symmetry": "Bg", "relative_intensity": null, "raman_active": true, "kinetic_energy": "O 95%", "motion": "shifts OH groups"}, {"frequency_cm-1": 279, "symmetry": "Bu (⊥ b)", "relative_intensity": 3, "raman_active": false, "kinetic_energy": "Fe 86%"}, {"frequency_cm-1": 295, "symmetry": "Au (∥ b)", "relative_intensity": 21, "raman_active": false, "kinetic_energy": "O 72%, Fe 23%", "motion": "shifts OH groups"}, {"frequency_cm-1": 304, "symmetry": "Bu (⊥ b)", "relative_intensity": 28, "raman_active": false, "kinetic_energy": "O 68%, Fe 29%", "motion": "shifts OH groups"}, {"frequency_cm-1": 315, "symmetry": "Bg", "relative_intensity": null, "raman_active": true, "kinetic_energy": "O 93%", "motion": "shifts OH groups"}, {"frequency_cm-1": 316, "symmetry": "Ag", "relative_intensity": null, "raman_active": true, "kinetic_energy": "O 92%", "motion": "shifts OH groups"}, {"frequency_cm-1": 335, "symmetry": "Bu (⊥ b)", "relative_intensity": 22, "raman_active": false, "kinetic_energy": "O 69%, Fe 26%", "motion": "shifts OH groups"}, {"frequency_cm-1": 356, "symmetry": "Au (∥ b)", "relative_intensity": 2, "raman_active": false, "kinetic_energy": "O 76%, Fe 16%", "motion": "shifts OH groups"}, {"frequency_cm-1": 386, "symmetry": "Ag", "relative_intensity": null, "raman_active": true, "kinetic_energy": "O 91%", "motion": "shifts OH groups"}, {"frequency_cm-1": 398, "symmetry": "Au (∥ b)", "relative_intensity": 20, "raman_active": false, "kinetic_energy": "O 71%, Fe 23%", "motion": "shifts OH groups"}, {"frequency_cm-1": 404, "symmetry": "Bu (⊥ b)", "relative_intensity": 31, "raman_active": false, "kinetic_energy": "O 74%, Fe 20%", "motion": "shifts OH groups"}, {"frequency_cm-1": 409, "symmetry": "Bg", "relative_intensity": null, "raman_active": true, "kinetic_energy": "O 92%", "motion": "shifts OH groups"}, {"frequency_cm-1": 427, "symmetry": "Ag", "relative_intensity": null, "raman_active": true, "kinetic_energy": "O 92%", "motion": "shifts OH groups"}, {"frequency_cm-1": 430, "symmetry": "Ag", "relative_intensity": null, "raman_active": true, "kinetic_energy": "O 92%", "motion": "shifts OH groups"}, {"frequency_cm-1": 432, "symmetry": "Bu (⊥ b)", "relative_intensity": 7, "raman_active": false, "kinetic_energy": "O 68%, Fe 27%", "motion": "shifts OH groups"}, {"frequency_cm-1": 446, "symmetry": "Au (∥ b)", "relative_intensity": 0, "raman_active": false, "kinetic_energy": "O 66%, Fe 29%", "motion": "shifts OH groups"}, {"frequency_cm-1": 448, "symmetry": "Bu (⊥ b)", "relative_intensity": 2, "raman_active": false, "kinetic_energy": "O 75%, Fe 18%", "motion": "shifts OH groups"}, {"frequency_cm-1": 596, "symmetry": "Bg", "relative_intensity": null, "raman_active": true, "kinetic_energy": "H 94%", "motion": "turns OH groups"}, {"frequency_cm-1": 648, "symmetry": "Ag", "relative_intensity": null, "raman_active": true, "kinetic_energy": "H 95%", "motion": "turns OH groups"}, {"frequency_cm-1": 664, "symmetry": "Au (∥ b)", "relative_intensity": 7, "raman_active": false, "kinetic_energy": "H 92%", "motion": "turns OH groups"}, {"frequency_cm-1": 670, "symmetry": "Bu (⊥ b)", "relative_intensity": 33, "raman_active": false, "kinetic_energy": "H 94%", "motion": "turns OH groups"}, {"frequency_cm-1": 718, "symmetry": "Bg", "relative_intensity": null, "raman_active": true, "kinetic_energy": "H 93%", "motion": "turns OH groups"}, {"frequency_cm-1": 726, "symmetry": "Bu (⊥ b)", "relative_intensity": 34, "raman_active": false, "kinetic_energy": "H 95%", "motion": "turns OH groups"}, {"frequency_cm-1": 769, "symmetry": "Au (∥ b)", "relative_intensity": 3, "raman_active": false, "kinetic_energy": "H 88%", "motion": "turns OH groups"}, {"frequency_cm-1": 794, "symmetry": "Ag", "relative_intensity": null, "raman_active": true, "kinetic_energy": "H 95%", "motion": "turns OH groups"}, {"frequency_cm-1": 803, "symmetry": "Bg", "relative_intensity": null, "raman_active": true, "kinetic_energy": "H 95%", "motion": "turns OH groups"}, {"frequency_cm-1": 816, "symmetry": "Au (∥ b)", "relative_intensity": 21, "raman_active": false, "kinetic_energy": "H 91%", "motion": "turns OH groups"}, {"frequency_cm-1": 836, "symmetry": "Bu (⊥ b)", "relative_intensity": 25, "raman_active": false, "kinetic_energy": "H 92%", "motion": "turns OH groups"}, {"frequency_cm-1": 837, "symmetry": "Ag", "relative_intensity": null, "raman_active": true, "kinetic_energy": "H 93%", "motion": "turns OH groups"}, {"frequency_cm-1": 3702, "symmetry": "Bg", "relative_intensity": null, "raman_active": true, "kinetic_energy": "H 94%", "motion": "stretches O–H"}, {"frequency_cm-1": 3707, "symmetry": "Au (∥ b)", "relative_intensity": 75, "raman_active": false, "kinetic_energy": "H 94%", "motion": "stretches O–H"}, {"frequency_cm-1": 3709, "symmetry": "Ag", "relative_intensity": null, "raman_active": true, "kinetic_energy": "H 94%", "motion": "stretches O–H"}, {"frequency_cm-1": 3711, "symmetry": "Bu (⊥ b)", "relative_intensity": 75, "raman_active": false, "kinetic_energy": "H 94%", "motion": "stretches O–H"}, {"frequency_cm-1": 3725, "symmetry": "Bu (⊥ b)", "relative_intensity": 100, "raman_active": false, "kinetic_energy": "H 94%", "motion": "stretches O–H"}, {"frequency_cm-1": 3725, "symmetry": "Ag", "relative_intensity": null, "raman_active": true, "kinetic_energy": "H 94%", "motion": "stretches O–H"}]}}, "ground_state": {"method": "r²SCAN+U", "program": "dft", "energy_above_hull_meV_per_atom": 0, "magnetic_order": "ferrimagnetic"}, "notes_on_the_results": {"notes": ["No line or strength counts as a value, since the structure is unstable.", "The Born charges, as means over directions and each element's atoms, are 2.14 for Fe, −1.48 for O, 0.45 for H and −1.19 for Cl. A line's dipole needn't follow from the mean Born charges, since their principal values run from 1.72 to 2.83 for Fe and from 0.27 to 0.79 for H.", "An imaginary frequency means that in r²SCAN+U the crystal would distort along that vibration. Moving the atoms along the vibration at 85i cm⁻¹ would lower the space group to P-1.", "The remaining notes are on the crystal's structure and ground state.", "The crystal's relaxation began in space group R-3m with 18 atoms in the primitive cell, and didn't keep that symmetry.", "Its opposed Fe moments are equal, as in an antiferromagnet, and it counts as ferrimagnetic only because no symmetry relates their sites."]}, "run_times": {"this_property": ["r²SCAN+U finite-difference Γ-point phonons with their ground state (18 atoms, 75 k-points, spin-polarised): 30 min on 16 vCPUs (Intel Xeon).", "r²SCAN+U single point with Berry-phase polarisation, 32 runs (18 atoms, 5×5×5 k-mesh, spin-polarised): 10 to 58 s each on 16 vCPUs, summing to 16 min.", "HSE06 single point (18 atoms, 24 k-points, spin-polarised): 2.8 min on 16 vCPUs (Intel Xeon).", "HSE06 DFPT permittivity and Born charges with their ground state (18 atoms, 24 k-points, further k-points of its own for the field's response, spin-polarised): 2.9 min on 32 vCPUs (Intel Xeon).", "Together these used 15 vCPU-hours."]}}